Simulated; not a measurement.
{"material": "A free film of rutile (P4₂/mnm) SnO2 with (100) faces, 4 layers of cations thick, at its crystal's own lattice, bare", "series": ["A free film of rutile (P4₂/mnm) SnO2 with (100) faces, at its crystal's own lattice, bare. What changes is the thickness.", "A free film of a compound in the phase rutile (P4₂/mnm) with (100) faces, 4 layers of cations thick, at its crystal's own lattice, bare. What changes is the compound."], "method": "Plane-wave PAW DFT in VASP 6.6.1, with static nuclei and a 600 eV cutoff, on a neutral periodic film of Sn4O8 with 14 Å of vacuum and a dipole correction. It was cut from the crystal's r²SCAN+rVV10 structure (indexed on a cell of 4.748, 4.748 and 3.201 Å at 90.0°, 90.0° and 90.0°), with a face of 3.201 × 4.748 Å at 90.0°. Energies are on a 5×2 k-mesh that is shifted off Γ. Levels are on a 6×4 one with Γ, which can miss a band's edge, and so are HSE06's energies, as differences from r²SCAN+rVV10's. One-shot HSE06 is HSE06's energy and levels on r²SCAN+rVV10's orbitals, without self-consistency. There is no vibrational energy, substrate or electrode. The learned potential PET-MAD, with an electrostatic term of ours, relaxed 134 arrangements of a face on 1 cut between the layers of cations, with the inside held, and then 10 whole films. With its steps, r²SCAN+rVV10 relaxed 1 structure. No larger cell was searched, and no other phase unless the film fell into it. Every atom was free, with no symmetry. The other functionals' values are single points on that structure and on its crystal's. By our own marks, a film keeps its phase if at most a twentieth of its middle layers' bonds break, as few are new, and as vectors they lie within 0.35 Å of the crystal's on average. A bond that moves by over 1.2 Å counts as broken.", "known_errors": ["r²SCAN+rVV10's bare surface energies, as means over Wulff shapes, against 17 measured on oxides, nearly all by calorimetry on powders: 28% off on average (our mark is 25%), and 7 are too large in size; the changes between them are 79% off (mark 50%), and 37 of 49 go the right way. This missed our marks. The measurements disagree too: monoclinic ZrO2 has 3.45 J/m² by its heat of solution (Radha et al., 2009), and 1.93 by that of adsorbing water (Drazin and Castro, 2015).", "r²SCAN+rVV10's shifts of the outer atoms, against 18 from diffraction on TiO2, Al2O3, MgO and ZnO: 64% off on average (our mark is 40%), and 12 are too large in size; 16 of 18 have the right sign. This missed our marks.", "The crystals' ionisation energies in HSE06, one-shot or self-consistent, against 9 from photoemission on oxides and GaN: 7% off on average (our mark is 10%), and 3 are too large in size; the changes between them are 71% off (mark 50%), and 24 of 27 go the right way. This missed our marks.", "A search with twice the effort, from another seed, found a lower form, by over 0.02 J/m², in 0 of 40 bare films that keep their phase. The largest gain was 0.00 J/m², or 0% of their mean surface energy.", "The records give the forms so found, but a film with no such start may have missed as much.", "In PBEsol, Quantum ESPRESSO's energies for each area differ from VASP's by 1.1% on average, in 82 of our bare films.", "On average over the 16 of our bare SnO2 films that had both, one-shot HSE06 differs from self-consistent HSE06 by 1.1% in the energy for each area, +0.05 eV (+0.6%) in the ionisation energy and +0.01 eV (+0.5%) in the gap."], "thickness_at_the_crystal's_density_nm": 0.95, "r²SCAN+rVV10_phase": "Of the 18 bonds that its middle has as cut, it has broken 0, and it has made 0 new. As vectors they lie 0.13 Å from the crystal's. The coordination there is 6.0. So it keeps its phase.", "energies": {"about": "The film's energy over that of its crystal, for the area of its two faces, so it's their mean.", "surface_energy_J_per_m2": {"r²SCAN+rVV10": 1.678, "r²SCAN": 1.454, "PBEsol": 1.27, "LDA": 1.535, "one-shot HSE06": 1.343, "HSE06": 1.326, "spread_as_percent_of_the_main_value": 24}, "the_compound's_usual_phase": "rutile (P4₂/mnm)", "the_film's_energy_over_that_phase's_crystal_meV_per_cation": {"r²SCAN+rVV10": 795.7, "r²SCAN": 689.4, "PBEsol": 602.1, "LDA": 727.7, "one-shot HSE06": 637.1, "HSE06": 628.9}}, "r²SCAN+rVV10_stress": {"about": "The film's stress beyond its crystal's, as the mean of its two faces. It's positive where a face would shrink, and x is along the cell's first axis.", "surface_stress_N_per_m": {"xx": 4.71, "yy": -0.36, "xy": 0.0}}, "levels_eV": {"the_top's_vacuum_over_the_bottom's": {"r²SCAN+rVV10": -0.01, "r²SCAN": -0.01, "PBEsol": 0.0, "LDA": 0.0, "HSE06": -0.01}, "about_the_edges": "Against the vacuum beside each face. The film's own edges are its last filled and first empty levels, wherever in the film they lie. The crystal's edges are those of the bulk, placed by the mean potential at the middle layers' cations, so they leave out surface states and confinement.", "the_film's_own_edges": {"r²SCAN+rVV10": {"top": {"ionisation_energy": 8.41, "electron_affinity": 6.21}, "bottom": {"ionisation_energy": 8.42, "electron_affinity": 6.22}, "gap": 2.2}, "one-shot HSE06": {"top": {"ionisation_energy": 9.19, "electron_affinity": 6.02}, "bottom": {"ionisation_energy": 9.2, "electron_affinity": 6.03}, "gap": 3.17}, "HSE06": {"top": {"ionisation_energy": 9.16, "electron_affinity": 6.01}, "bottom": {"ionisation_energy": 9.17, "electron_affinity": 6.01}, "gap": 3.15}}, "the_crystal's_edges": {"r²SCAN+rVV10": {"top": {"ionisation_energy": 8.32, "electron_affinity": 6.55}, "bottom": {"ionisation_energy": 8.33, "electron_affinity": 6.55}, "gap": 1.78}, "one-shot HSE06": {"top": {"ionisation_energy": 9.2, "electron_affinity": 6.33}, "bottom": {"ionisation_energy": 9.2, "electron_affinity": 6.33}, "gap": 2.87}, "HSE06": {"top": {"ionisation_energy": 9.22, "electron_affinity": 6.34}, "bottom": {"ionisation_energy": 9.23, "electron_affinity": 6.35}, "gap": 2.88}}}, "r²SCAN+rVV10_structure": {"about": "Coordinations are Hoppe's effective ones, with their weighted bond lengths. An anion's charge is Bader's, with its hydrogens'. A face's anions are those down to 1.2 Å under its outer layer of cations.", "space_group_within_0.05_A": "Pmn2_1", "its_cut_leaves_two_like_faces": true, "the_crystal": {"coordination": 6.0, "bond_A": 2.061, "bader_charge_e": 2.6, "anions": ["4 O on 3 cations at 2.06 Å, -1.30 e"]}, "layers_of_cations_from_the_top": {"coordination": [4.9, 6.0, 6.0, 4.9], "bond_A": [2.046, 2.061, 2.061, 2.046], "bader_charge_e": [2.45, 2.59, 2.59, 2.45]}, "spacings_between_them_A": [2.4, 2.376, 2.4], "their_changes_from_the_crystal's_percent": [1.1, 0.1, 1.1], "each_face's_anions_and_any_foreign_ones_inside": {"top": ["1 O on 2 cations at 2.00 Å, -1.16 e", "1 O on 3 cations at 2.10 Å, -1.27 e"], "bottom": ["1 O on 2 cations at 2.00 Å, -1.16 e", "1 O on 3 cations at 2.10 Å, -1.27 e"]}, "cell_A": [[3.201, 0.0, 0.0], [0.0, 4.748, 0.0], [0.0, 0.0, 23.2]], "fractional_positions": {"O": "0.9988 0.3408 0.6985; 0.9988 0.7129 0.6188; 0.4989 0.1971 0.5884; 0.4989 0.7857 0.5132; 0.9989 0.2857 0.4869; 0.9990 0.6970 0.4116; 0.4990 0.2129 0.3813; 0.4991 0.8413 0.3015", "Sn": "0.4988 0.4745 0.6547; 0.9989 0.9877 0.5512; 0.4990 0.4877 0.4488; 0.9991 0.9746 0.3454"}}, "run_times": ["a crystal's r²SCAN+rVV10 relaxation in VASP, with steps from PET-MAD, 2 runs (6 to 12 atoms): 398 to 861 s each on 16 vCPUs (AMD EPYC).", "a search of the faces with the learned potential PET-MAD, 2 runs (12 atoms): 69 to 76 s each on 16 vCPUs (AMD EPYC, Intel Xeon).", "a film's r²SCAN+rVV10 relaxation in VASP, with steps from PET-MAD (12 atoms): 675 s on 8 vCPUs (Intel Xeon).", "a film's single points in VASP, in r²SCAN+rVV10, r²SCAN, PBEsol and the LDA, with Bader's charges by critic2 (12 atoms): 364 s on 8 vCPUs (Intel Xeon).", "a film's one-shot HSE06 single point in VASP, after one in r²SCAN+rVV10 (12 atoms): 267 s on 16 vCPUs (AMD EPYC).", "a film's HSE06 single point in VASP, after one in r²SCAN+rVV10 (12 atoms): 3,409 s on 16 vCPUs (Intel Xeon).", "a crystal's single points in VASP, in r²SCAN+rVV10, r²SCAN, PBEsol and the LDA, with Bader's charges by critic2 (6 atoms): 162 s on 8 vCPUs (AMD EPYC).", "a crystal's one-shot HSE06 single point in VASP, after one in r²SCAN+rVV10, 2 runs (6 atoms): 343 to 353 s each on 16 vCPUs (AMD EPYC).", "a crystal's HSE06 single point in VASP, after one in r²SCAN+rVV10, 2 runs (6 atoms): 7,764 to 9,553 s each on 32 vCPUs (AMD EPYC).", "a crystal's single points in VASP, in r²SCAN+rVV10, r²SCAN, PBEsol and the LDA, with Bader's charges by critic2 (6 atoms): 265 s on 16 vCPUs (Intel Xeon)."]}